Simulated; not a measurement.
{"formula": "Ca2MnO3Cl", "space_group": "P4/nmm", "property": "effective masses", "method": {"name": "r²SCAN+U+rVV10 without spin–orbit coupling or phonons, as the bare bands' conductivity masses, averaged over each edge's carriers at 300 K", "program": "The DFT code and BoltzTraP2 26.3.1"}, "notes": ["A carrier's mass is the harmonic mean over directions.", "The distance to the next band is the least at one k-point, among the states within 0.1 eV of the edge.", "The moments are held in their order, which a real crystal may have lost at 300 K. Another order, even of nearly the same energy, can halve or double a heavy mass.", "Values are capped at 50 mₑ. A heavier mass is only rough, and the interpolation's noise can make it far too light.", "These masses can depend strongly on the U, and with the same U two codes differed by a quarter in one of our tests. Real carriers in such a crystal may hop as small polarons, which are left out.", "The remaining notes are on the crystal's structure and ground state.", "In our tests on oxides, the gap in r²SCAN with a U missed measured ones by 0.5 eV on average, and was about as often too wide as too narrow.", "r²SCAN+U+rVV10 can choose the wrong magnetic order, or give one to a crystal that really has none."], "caution": "Some of these results are doubtful; see the notes after them.", "values": {"electron_mass_mₑ": 1.2, "electron_masses_by_direction_mₑ": {"in the ab plane": 0.83, "along c": "over 50"}, "electron_density_of_states_mass_mₑ": 2.7, "effective_density_of_conduction_states_at_300_K_per_cm3": 1.1e+20, "distance_to_the_next_conduction_band_of_its_spin_eV": 0.0, "hole_mass_mₑ": 8.5, "hole_masses_by_direction_mₑ": {"in the ab plane": 7.9, "along c": 10}, "hole_density_of_states_mass_mₑ": 9.3, "effective_density_of_valence_states_at_300_K_per_cm3": 7.1e+20, "distance_to_the_next_valence_band_of_its_spin_eV": 0.0}, "structure": {"origin_choice": 2, "cell": {"a": 3.734, "c": 14.142}, "sites": [["Ca", "2c", 0.25, 0.25, 0.0869], ["Ca", "2c", 0.25, 0.25, 0.3376], ["Mn", "2c", 0.25, 0.25, 0.7883], ["O", "2c", 0.25, 0.25, 0.9306], ["O", "4f", 0.75, 0.25, 0.2317], ["Cl", "2c", 0.25, 0.25, 0.5781]], "relaxed_in": "r²SCAN+U+rVV10 (U = 1.7 eV on Mn)", "starting_structure": "a guess, made by putting other elements into a structure that a learned potential had relaxed, and scaling its cell"}, "ground_state": {"method": "r²SCAN+U+rVV10", "program": "dft", "energy_above_hull_meV_per_atom": 33, "magnetic_order": "antiferromagnetic"}, "notes_on_the_results": {"notes": ["Electrons: 0.83 mₑ in the ab plane and 7900 along c, with a harmonic mean of 1.25. Their density-of-states mass, with all bands and valleys, is 2.68 mₑ. Two bands of one spin meet at the edge, to within 5 meV.", "The gap of these bands, 1.41 eV, is well under HSE06's, 2.89, but HSE06 can overstate the gaps of such compounds, so either may be the nearer.", "The magnetic cell is twice as large as the crystal's primitive cell. That folds the bands, so the next band can be the same one, brought from another wavevector.", "The remaining notes are on the crystal's structure and ground state.", "In rougher runs, whose k-points may differ, another magnetic order lies only 1.1 meV per Mn below the one that is given, and has a gap in r²SCAN+U+rVV10 that is about 0.6 eV narrower."], "on_the_method": {"known_error": "We have no test on magnets or on bands as narrow as its holes', whose masses depend strongly on the functional and the U, and whose real carriers often hop as small polarons."}}, "run_times": {"this_property": ["r²SCAN+U+rVV10 single point with band energies, 5 runs (28 atoms, 256 k-points, spin-polarised): from 93 s (bands at 38 k-points) to 6.3 min (bands at 320 k-points) on 16 vCPUs (Intel Xeon), summing to 14 min.", "BoltzTraP2, band interpolation and Boltzmann transport (28 atoms, 8 bands, 388 irreducible k-points): 6 s on 4 vCPUs (AMD EPYC).", "Together these used 3.7 vCPU-hours."]}}